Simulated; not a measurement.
{"formula": "Y2PdGa", "space_group": "P4/mmm", "property": "Bader charges", "method": {"name": "r²SCAN, with Bader's analysis of the density", "program": "our DFT code", "known_error": "In our tests on over 100 crystals, our DFT code's and VASP's mean charges of an element differed by 0.01 e in the median, and by about 0.3 e at most, in perchlorates, where our DFT code's match a calculation with all the electrons."}, "notes": ["A Bader charge is not an oxidation state: in a salt it's usually smaller, and in an alloy it also counts how the atoms share the space.", "Our own script averages the atoms' charges, and gives any maximum of the density on a bond between two like atoms of a non-metal or metalloid to those atoms.", "Electrons between the atoms, as in an electride, count as an atom's unless the density has a maximum there."], "structure": {"cell": {"a": 3.526, "c": 7.124}, "sites": [["Y", "2g", 0, 0, 0.2423], ["Pd", "1c", 0.5, 0.5, 0], ["Ga", "1d", 0.5, 0.5, 0.5]], "relaxed_in": "r²SCAN", "starting_structure": "a calculated one from the Alexandria database"}, "values": {"mean_charges_e": {"Y": 1.57, "Pd": -1.71, "Ga": -1.44}, "mean_basin_volumes_Å3": {"Y": 16.3, "Pd": 27.9, "Ga": 28.1}}, "ground_state": {"method": "r²SCAN", "program": "our DFT code", "energy_above_hull_meV_per_atom": 71, "magnetic_order": "none"}, "notes_on_the_results": {"notes": ["The remaining notes are on the crystal's structure and ground state.", "Another structure of this formula, one from Alexandria in space group P2_1/m, lies 25 meV per atom below the crystal."]}, "run_times": {"this_property": ["Our DFT code, r²SCAN single point with Bader charges (4 atoms, 2,366 k-points): 20 s on 4 vCPUs (Intel Xeon)."]}}